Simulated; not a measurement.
{"formula": "Ca2MnGaS5", "space_group": "Cmc2_1", "property": "lattice thermal conductivity", "of": {"temperature_K": 600}, "method": {"name": "the phonons' Boltzmann equation with three-phonon, four-phonon and isotope scattering but none by spins, and wave-like tunnelling between branches, on forces from r²SCAN", "program": "The DFT code, phono3py 4.13 and FourPhonon 1.3, with our own scripts for the force constants", "known_error": "In our test of r²SCAN near 300 K on 7 crystals with such strongly damped phonons, it was typically a factor of 1.4 from the measured value, and mostly too low. None of those was a metal or a magnet, or held hydrogen."}, "notes": ["The crystal is taken as perfectly ordered, and any mixing of its elements on one kind of site, as in a solid solution, would usually lower the conductivity, and greatly if their masses differ widely.", "The conductivity is a mean over directions, for the perfect lattice as it is at 0 K, whether or not that survives to this temperature.", "The force constants were fitted to the forces in 40 randomly displaced supercells, without the long-range forces of Born charges, for which the crystal's gap in r²SCAN is too narrow.", "The strongest bonds set the cubic forces' share, which says little of a loosely held atom.", "The carriers' medians are weighted by the heat that each mode carries, and that of the free path needn't be the product of the other two. These medians follow whichever modes still carry the heat, so more scattering can raise them.", "The carriers' speed along a direction is only its part that way, and the figures that name no direction are of the mean.", "Branches are counted from the lowest at each wavevector.", "The phonons' mesh has 390 wavevectors, and a listed mode's share of the heat is that of all its equivalent wavevectors together. The modes nearest Γ also stand for the longer waves that the mesh misses, so their shares, and those of the lowest frequencies, depend on the mesh.", "Tunnelling between branches is in the conductivity, and is left out of the shares of the heat and of the medians.", "An element's sites are numbered in the order in which the structure lists them.", "The heat capacity and the diffusivity too are the vibrations' alone.", "Wavevectors q are in the reciprocal axes of the conventional cell. After ≡ comes the shortest equivalent one.", "The remaining notes are on the crystal's structure and ground state.", "r²SCAN can choose the wrong magnetic order, or give one to a crystal that really has none."], "caution": "Some of these results are doubtful; see the notes after them.", "structure": {"cell": {"a": 3.682, "b": 17.258, "c": 11.84}, "sites": [["Ca", "4a", 0, 0.1012, 0], ["Ca", "4a", 0, 0.1214, 0.3445], ["Mn", "4a", 0, 0.2275, 0.6116], ["Ga", "4a", 0, 0.4301, 0.2042], ["S", "4a", 0, 0.054, 0.5923], ["S", "4a", 0, 0.2713, 0.977], ["S", "4a", 0, 0.2986, 0.2399], ["S", "4a", 0, 0.365, 0.6639], ["S", "4a", 0, 0.4891, 0.3711]], "relaxed_in": "r²SCAN", "starting_structure": "a calculated one from the Alexandria database"}, "values": {"conductivity_W_per_m_K": 1.3, "conductivity_by_axis_W_per_m_K": {"a": 2.4, "b": 0.76, "c": 0.86}, "isotopically_pure_conductivity_W_per_m_K": 1.3, "conductivity_in_100_nm_grains_W_per_m_K": 1.2, "conductivity_by_axis_within_one_100_nm_grain_W_per_m_K": {"a": 2.2, "b": 0.69, "c": 0.78}, "frequency_below_which_heat_is_carried_in_100_nm_grains_cm-1": {"50%": 72, "90%": 179}, "percent_of_heat_by_the_lowest_three_branches_in_100_nm_grains": 45, "lattice_thermal_diffusivity_mm2_per_s": 0.69, "isochoric_heat_capacity_MJ_per_m3_K": 1.94, "heat_carriers": {"median_free_path_nm": 4.5, "median_speed_km_per_s": 2.1, "median_lifetime_ps": 2.1, "percent_of_heat_capacity_that_carries_half_the_heat": 2.0}, "heat_carriers_along_the_best_direction": {"median_speed_km_per_s": 1.9, "median_lifetime_ps": 1.7, "percent_of_heat_capacity_that_carries_half_the_heat": 2.7}, "heat_carriers_along_the_worst_direction": {"median_speed_km_per_s": 1.6, "median_lifetime_ps": 3.8, "percent_of_heat_capacity_that_carries_half_the_heat": 0.24}, "frequency_below_which_heat_is_carried_cm-1": {"50%": 65, "90%": 171}, "percent_of_heat_by_frequency_cm-1": {"0 to 25": 10, "25 to 50": 27, "50 to 75": 19, "75 to 100": 14, "100 to 125": 9, "125 to 150": 7, "150 to 175": 3, "175 to 200": 2, "200 to 225": 2, "225 to 250": 1, "over 250": 5}, "percent_of_heat_by_branch": {"1": 16, "2": 18, "3": 15, "4": 8, "5": 4, "6": 3, "7 to 54": 35}, "modes_that_carry_the_most_heat": [{"branch": 3, "at": "q = (1/13, 0, 0)", "equivalent_wavevectors": 2, "frequency_cm-1": 42, "speed_km_per_s": 5.7, "lifetime_ps": 7.3, "percent_of_heat": 2.9}, {"branch": 4, "at": "q = (1/13, 1/3, 1/5)", "equivalent_wavevectors": 8, "frequency_cm-1": 58, "speed_km_per_s": 4.3, "lifetime_ps": 3.7, "percent_of_heat": 2.3}, {"branch": 2, "at": "q = (1/13, 0, 1/5)", "equivalent_wavevectors": 4, "frequency_cm-1": 29, "speed_km_per_s": 3.1, "lifetime_ps": 11, "percent_of_heat": 2.0}, {"branch": 2, "at": "q = (1/13, 1/3, 1/5)", "equivalent_wavevectors": 8, "frequency_cm-1": 34, "speed_km_per_s": 2.8, "lifetime_ps": 7.4, "percent_of_heat": 1.9}, {"branch": 2, "at": "q = (0, 1/3, 0)", "equivalent_wavevectors": 2, "frequency_cm-1": 19, "speed_km_per_s": 3.0, "lifetime_ps": 19, "percent_of_heat": 1.9}, {"branch": 3, "at": "q = (0, 0, 1/5)", "equivalent_wavevectors": 2, "frequency_cm-1": 27, "speed_km_per_s": 4.6, "lifetime_ps": 9.8, "percent_of_heat": 1.9}, {"branch": 1, "at": "q = (1/13, 0, 0)", "equivalent_wavevectors": 2, "frequency_cm-1": 21, "speed_km_per_s": 3.0, "lifetime_ps": 14, "percent_of_heat": 1.6}, {"branch": 2, "at": "q = (0, 1/3, 1/5)", "equivalent_wavevectors": 4, "frequency_cm-1": 27, "speed_km_per_s": 3.0, "lifetime_ps": 9.5, "percent_of_heat": 1.6}], "heat_capacity_weighted_anharmonic_linewidth_percent_of_frequency": 4.7, "cubic_forces_at_classical_thermal_displacements_percent_of_harmonic": 27, "four_phonon_percent_of_heat_carrying_phonons_scattering": 13, "tunnelling_percent_of_conductivity": 25}, "ground_state": {"method": "r²SCAN", "program": "dft", "energy_above_hull_meV_per_atom": 70, "magnetic_order": "antiferromagnetic"}, "notes_on_the_results": {"notes": ["The forces are those of the antiferromagnetic state that was calculated, at 0 K. Its spins then have less symmetry than the crystal, so the fit averages the force constants over their domains, and misses the harmonic forces by 2.2%. Heat that the spins carry is left out, and so is their scattering of phonons. That scattering would lower the lattice's part, above all where the spins are disordered. In our test at 300 K, MnF₂, MnO and MnTe, and NiO and Fe₂O₃ with a U, came out at 0.7 to 1.4 times their measured conductivities, but Cr₂O₃ at 3.4 times.", "The conductivity would be 13% higher without four-phonon scattering, and 3% lower in the relaxation-time approximation.", "Our own correction for the longest sound waves, which phono3py's mesh samples poorly, gives 8% of the conductivity.", "The grains' walls are taken to scatter every phonon. The conductivity in grains includes 0.34 W/(m K) of tunnelling, which was calculated again with the walls' scattering added to the modes' widths. The values by axis within one grain include tunnelling.", "Tunnelling isn't calculated again for the mean values without four-phonon scattering and with one isotope of each element, but is held at 0.34 W/(m K).", "By the fitted force constants, the lowest optical mode at Γ is 52 cm⁻¹, moving the atoms mostly along b, with 42% of its kinetic energy on S (12% on S3), 25% on Ga, 20% on Mn and 13% on Ca (12% on Ca1); and the lowest mode of the waves that double the cell, at the zone-boundary point q = (1, 0, 0) ≡ (0, 1, 0), is 28 cm⁻¹, with 39% of its kinetic energy on S (12% on S4 and 11% on S5), 34% on Ca (22% on Ca1 and 12% on Ca2) and 26% on Ga. Under 40 cm⁻¹ the fit can be off by tens of cm⁻¹, and can hide a weak instability. A mode can be low because its atoms are heavy, so these shares needn't show which atom is held most loosely.", "At 600 K its phonons are strongly damped. Heat then also shifts their frequencies, which is left out, and can change the value by a third or more.", "A separate calculation of its harmonic spectrum, by frozen waves, found no imaginary mode at its own wavevectors.", "The remaining notes are on the crystal's structure and ground state.", "Calculated moments can open a gap as narrow as this crystal's in one that is really a metal, as r²SCAN's do in TaSe₂, though a real gap may also be wider."]}, "run_times": {"this_property": ["Drawing of randomly displaced supercells: 2 s on 4 vCPUs (AMD EPYC).", "r²SCAN single point, 42 runs (spin-polarised): from 71 s (144 atoms, 6 k-points) to 11 min (180 atoms, 12 k-points) on 16 vCPUs, summing to 3.6 h.", "r²SCAN single point, 2 runs (180 atoms, 18 k-points, spin-polarised): 6.1 to 6.3 min each on 32 vCPUs (Intel Xeon).", "phono3py and FourPhonon, phonon Boltzmann transport with three-phonon scattering and randomly sampled four-phonon processes, after a fit of force constants to given forces (18 atoms, 390 three-phonon q-points): 4.5 min on 16 vCPUs (AMD EPYC).", "Together these used 65 vCPU-hours."]}}